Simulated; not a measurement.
{"formula": "Y4Ni2Ga5", "space_group": "P2/m", "property": "relaxed structure and formation energy", "method": {"name": "r²SCAN", "program": "dft", "known_error": "On alloys and other crystals with few anions or none in our tests, it missed measured formation enthalpies by 0.05 eV per atom and volumes by 1.5% on average. Its competing phases and elements may have used any of our builds. Put on one zero, their energies agreed within 0.13 meV per atom in nine of ten, but about one magnetic run in fifty ended in another state."}, "notes": ["The hull is built from a list of measured and predicted phases of these elements, in the same method. Most of those were relaxed by a learned potential and then loosely by DFT, which in a few left the potential's cell as it was.", "In our tests the cohesive energies of 22 transition metals missed by 0.4 eV per atom on average, and a compound carries its elements' errors in proportion.", "The states at the Fermi level are averaged over about 0.1 eV.", "A label such as Y1 counts that element's sites, in the structure's order.", "The formation energy is relative to hcp Y (ferromagnetic in r²SCAN, unlike the real metal; the moments lower that metal by about 40 meV per Y atom), ferromagnetic fcc Ni and α-Ga.", "Our list of phases has no other structure of this formula, so none was compared."], "structure": {"cell": {"a": 6.897, "b": 3.623, "c": 8.912, "beta": 93.99}, "sites": [["Y", "2m", 0.2541, 0, 0.5598], ["Y", "2m", 0.3252, 0, 0.1335], ["Ni", "2n", 0.4344, 0.5, 0.3653], ["Ga", "1b", 0, 0.5, 0], ["Ga", "2n", 0.0629, 0.5, 0.3047], ["Ga", "2n", 0.3124, 0.5, 0.8388]], "relaxed_in": "r²SCAN", "before_relaxation": {"source": "a guess, made by putting other elements into a known structure and scaling its cell", "space_group": "P2/m", "cell": {"a": 7.267, "b": 3.444, "c": 9.021, "beta": 94.55}, "sites": [["Y", "2m", 0.2835, 0, 0.5608], ["Y", "2m", 0.3216, 0, 0.1528], ["Ni", "2n", 0.4304, 0.5, 0.3694], ["Ga", "1b", 0, 0.5, 0], ["Ga", "2n", 0.0496, 0.5, 0.3274], ["Ga", "2n", 0.3323, 0.5, 0.8502]]}}, "values": {"formation_energy_eV_per_atom": -0.553, "energy_above_hull_meV_per_atom": 167, "cohesive_energy_eV_per_atom": 4.19, "band_gap_eV": 0.0, "states_at_fermi_level_per_eV_per_atom": 0.6, "unenhanced_sommerfeld_coefficient_mJ_per_K2_per_mol_of_atoms": 1.42, "density_g_per_cm3": 6.14, "volume_Å3_per_atom": 20.2, "magnetic_order": "none", "dimensions_of_bonding": 3, "is_polar": false, "nearest_neighbours_Å": {"Ni–Ni": 2.51, "Ni–Ga": 2.58, "Ga–Ga": 2.67, "Y–Ni": 2.81}, "neighbours": {"Y1": "4 Ni at 2.85 Å, 6 Ga (2 at 3.08, 2 at 3.13 and 2 at 3.14 Å) and 4 Y (1 at 3.59 and 3 at 3.62 Å)", "Y2": "2 Ni at 2.81 Å, 8 Ga at 3.04 to 3.19 Å and 3 Y (1 at 3.50 and 2 at 3.62 Å)", "Ni": "1 Ni at 2.51 Å, 2 Ga at 2.58 and 2.61 Å and 6 Y (2 at 2.81 and 4 at 2.85 Å)", "Ga1": "4 Ga (2 at 2.67 and 2 at 2.72 Å) and 4 Y at 3.06 Å", "Ga2": "1 Ni at 2.58 Å, 2 Ga at 2.72 and 2.81 Å and 6 Y (2 at 3.04, 2 at 3.13 and 2 at 3.14 Å)", "Ga3": "1 Ni at 2.61 Å, 2 Ga at 2.67 and 2.81 Å and 6 Y (4 at 3.08 and 2 at 3.19 Å)"}, "lowest_mixture_of_other_formulas": [{"formula": "Y2NiGa3", "space_group": "P6_3/mmc", "share_of_atoms": 0.545, "formation_energy_eV_per_atom": -0.737, "structure_is_by_analogy": true}, {"formula": "YNiGa", "space_group": "Pnma", "share_of_atoms": 0.273, "formation_energy_eV_per_atom": -0.658, "structure_is_from": "the Materials Project"}, {"formula": "YGa", "space_group": "Cmcm", "share_of_atoms": 0.182, "formation_energy_eV_per_atom": -0.764, "structure_is_from": "the Materials Project"}], "energy_above_that_mixture_meV_per_atom": 167}, "notes_on_the_results": {"notes": ["DFT reaches this structure both by itself and after a learned potential has taken the relaxation's first steps. No distortion of lower symmetry was looked for, except any that an order of spins or orbitals brings, so the crystal may be unstable against one.", "No lower state came from starting with parallel or opposed spins."]}, "run_times": {"relaxation_and_ground_state": ["The learned potential PET-OMat, first guess at the structure, which DFT may not use (11 atoms): 11 s on 4 vCPUs (Intel Xeon).", "r²SCAN single point, 4 runs (11 atoms): from 12 s (140 k-points, light settings) to 33 s (40 k-points, spin-polarised) on 4 vCPUs, summing to 89 s.", "r²SCAN single point, 9 runs: from 8 s (11 atoms, 140 k-points, spin-polarised, light settings) to 25 s (22 atoms, 75 k-points, spin-polarised, light settings) on 16 vCPUs, summing to 1.9 min.", "r²SCAN relaxation, 2 runs (11 atoms): 8 s (72 k-points, 5 steps) and 25 s (168 k-points, 9 steps) on 16 vCPUs (AMD EPYC).", "r²SCAN single point with band energies (11 atoms, 216 k-points, bands at 274 k-points): 11 s on 16 vCPUs (AMD EPYC).", "Together these used 49 vCPU-minutes."]}}